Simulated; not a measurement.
{"material": "amorphous SiO₂/largely crystalline HfO₂ with an oxide layer of Pb", "family": "dipole layers between amorphous silica and largely crystalline hafnia", "design": {"dopant": "Pb", "codopant": null, "share": 50}, "added_cations_1e14_per_cm2": {"Pb": 7.26}, "method": "Learned potentials made this structure. NEP89 quenched the two films, and PET-MAD relaxed them, and then, with every mass set to 25 u, melted the middle of the stack at 5000 K, held it at 3200 K for 4.5 ps, cooled it to 1400 K in 9 ps and then to 100 K, and relaxed it. r²SCAN at 500 eV (PAW, Γ point, dipole correction) then relaxed it for up to 12 steps, towards 0.12 eV/Å. Atoms tagged 0 stayed where the potentials put them, and those tagged 2 moved as one body. The undoped stacks' and crystalline oxides' values were calculated beforehand in the DFT code, with the same PAW files. A threshold shift is the vacuum step of a blank, which is the same stack with a layer of HfO₂, less this stack's.", "check_against_measurements": "This method missed its check: for six elements, differences between mean shifts were 0.32 V off, where 0.25 was allowed and predicting no change gives 0.44. That supports a large change's direction, and not its size. The other quantities are unchecked. No measured shift was compared for Pb.", "limits": "There is no silicon channel, gate metal or fixed charge, and the layer was put at the interface by hand. The potentials have no explicit long-range electrostatics. PET-MAD's energies favour large dipoles more than r²SCAN's do, so it probably exaggerates differences between layers. The slab's free faces can set its gap. The melt's height is fixed by an assumed volume for each oxide, which the added thickness mostly repeats.", "note": "This is one small glass. Its step scatters from glass to glass by 0.6 to 1.2 V, depending on the layer, so only the mean of many is a prediction. A state's shares are as the DFT code divides it among the atoms, and another division would give other shares.", "zero_of_the_shifts": "The blank only adds HfO₂ to HfO₂, which should shift nothing, yet its vacuum step lies 0.26 ± 0.05 V from that of the stack with no layer, for an unknown cause. So the zero of these shifts is unsure by about that much, and those from the blank were mostly more negative than the measured ones.", "threshold_shift_of_all_cells_V": {"mean": -0.876, "standard_error": 0.071, "cells": 128, "mean_from_the_stack_with_no_layer": -0.611}, "r2SCAN": {"vacuum_step_hafnia_less_silica_eV": -2.131, "slab_gap_eV": 3.167, "highest_filled_state_shares": {"O": 0.75, "Si": 0.03, "Hf": 0.0, "Pb": 0.22}, "lowest_empty_state_shares": {"O": 0.32, "Si": 0.01, "Hf": 0.04, "Pb": 0.62}, "threshold_shift_V": 1.334, "largest_force_left_eV_per_angstrom": 0.301, "dopants": {"Pb": {"effective_coordination_number": 3.12, "oxygen_bond_angstrom": 2.282, "share_of_its_oxygens_on_Si": 0.42, "share_of_its_oxygens_on_Hf": 0.53}}, "Si_O_Si_bridges": 42, "oxygens_on_one_Si": 12, "O_O_bonds": 0}, "structure_from_the_learned_potentials": {"cell_angstrom": [10.5, 10.5, 30.0], "elements": "O Si O O Si O O O Si O O O Si Si O O Si O O Si Si Si O O O O O O O Si Si O O Si O Si Si O Si O O O O O O O Si O O Si O Si O Si O Si O O O Si O O O Si O O Si Si O O O O O O Hf O O Hf O Hf O Hf O O Hf O O O O O O Hf O O Hf Hf O O Hf O Hf O O O O O O Hf Hf Hf O Hf O Hf Hf O Hf O O O O Hf O O O Hf Hf O O Hf O O O Hf O O Hf O O O Hf O O O Pb Pb Pb O O O Pb O O O Pb O Pb Pb O Pb", "tags": "1110100111100111100000000110110111001101000010001111101001101001000010112221222212112121221121211111221121111122211211221122122112221211122212211111111111111111", "positions_angstrom": [[0.23, 8.215, 12.947], [9.782, 9.354, 12.279], [5.985, 6.169, 9.341], [5.727, 4.44, 7.533], [3.029, 8.116, 11.204], [9.86, 3.636, 6.133], [4.069, 10.345, 7.872], [7.523, 7.923, 10.683], [0.538, 1.64, 12.161], [6.826, 3.754, 9.829], [6.312, 7.422, 13.102], [3.89, 1.062, 5.529], [5.192, 7.603, 6.317], [6.227, 0.834, 12.394], [0.932, 5.269, 10.525], [3.238, 5.753, 9.346], [1.658, 6.249, 9.509], [2.062, 2.992, 5.882], [9.553, 6.292, 6.291], [6.739, 4.906, 8.69], [4.602, 10.347, 6.326], [10.162, 10.208, 6.759], [0.714, 2.523, 8.069], [4.682, 3.587, 5.445], [3.867, 2.398, 7.788], [8.323, 9.068, 12.925], [2.136, 1.492, 12.452], [0.279, 1.008, 5.962], [8.694, 2.008, 9.236], [8.523, 8.649, 9.609], [3.622, 2.554, 6.168], [1.795, 7.76, 10.199], [4.66, 1.313, 12.311], [7.021, 8.494, 12.122], [6.201, 0.14, 6.494], [4.479, 6.776, 9.161], [0.258, 7.294, 14.319], [0.459, 1.614, 10.539], [4.22, 1.172, 8.814], [3.269, 1.107, 10.086], [7.399, 4.626, 5.557], [4.439, 8.884, 5.619], [8.222, 4.952, 8.004], [5.248, 6.187, 5.522], [5.82, 1.412, 9.229], [1.017, 6.368, 7.998], [5.783, 4.693, 5.94], [9.318, 7.638, 8.627], [1.445, 7.933, 15.29], [1.888, 2.026, 16.545], [3.032, 9.632, 11.797], [3.3, 0.724, 11.662], [10.281, 0.323, 12.734], [8.778, 4.847, 6.457], [6.067, 9.781, 11.915], [7.301, 9.563, 6.997], [8.658, 9.953, 6.218], [0.073, 3.023, 12.808], [3.079, 7.089, 12.466], [10.303, 7.266, 7.382], [7.212, 1.642, 11.393], [10.142, 0.188, 8.313], [4.367, 7.405, 7.688], [7.171, 2.163, 9.848], [7.586, 9.566, 8.599], [0.325, 8.695, 6.729], [10.347, 1.604, 9.08], [0.586, 2.57, 6.454], [3.111, 2.344, 17.596], [6.732, 8.081, 6.594], [9.597, 9.349, 10.65], [4.377, 7.933, 10.296], [8.719, 9.433, 22.541], [5.22, 6.71, 22.74], [1.721, 8.184, 24.126], [8.287, 7.981, 18.443], [3.462, 1.788, 24.549], [10.467, 0.348, 23.019], [5.213, 4.181, 22.543], [10.467, 5.597, 23.026], [0.246, 2.929, 20.104], [5.222, 8.184, 24.13], [3.498, 5.452, 20.917], [1.757, 0.31, 18.967], [6.968, 0.346, 23.027], [4.897, 5.775, 14.875], [6.966, 1.786, 24.555], [5.109, 10.482, 18.866], [10.47, 9.479, 24.493], [1.718, 6.71, 22.738], [8.684, 5.352, 18.895], [8.895, 4.131, 20.394], [1.716, 1.46, 22.734], [10.456, 0.093, 20.858], [8.714, 2.933, 24.13], [1.696, 9.302, 20.381], [3.492, 0.102, 20.919], [5.214, 7.777, 18.838], [3.482, 6.759, 19.213], [6.925, 0.022, 20.816], [1.714, 2.932, 24.127], [6.973, 9.48, 24.503], [3.248, 2.935, 20.46], [5.512, 2.485, 19.411], [3.469, 7.04, 24.549], [3.4, 8.094, 20.702], [8.403, 2.454, 19.405], [5.05, 4.093, 20.456], [10.288, 1.264, 19.052], [6.94, 1.108, 18.909], [10.466, 1.785, 24.551], [3.468, 5.597, 23.024], [8.719, 6.71, 22.739], [3.629, 1.351, 19.268], [1.684, 4.286, 20.423], [8.717, 1.463, 22.737], [1.647, 9.279, 16.739], [8.687, 10.482, 18.876], [3.472, 9.482, 24.501], [10.471, 7.038, 24.554], [1.799, 3.11, 15.367], [8.699, 9.067, 20.343], [5.225, 9.431, 22.544], [5.218, 1.459, 22.741], [6.917, 5.021, 20.742], [8.721, 8.184, 24.127], [6.967, 5.595, 23.028], [10.484, 5.338, 20.95], [2.288, 8.232, 18.37], [3.467, 0.346, 23.024], [6.957, 4.228, 24.504], [1.724, 9.431, 22.54], [0.026, 8.133, 20.116], [5.214, 2.934, 24.129], [4.982, 5.263, 18.796], [7.012, 7.917, 20.623], [5.276, 9.132, 20.43], [8.708, 4.183, 22.546], [6.972, 7.036, 24.555], [1.714, 4.181, 22.544], [6.941, 6.529, 18.887], [10.46, 4.228, 24.5], [3.463, 4.231, 24.501], [6.901, 1.154, 16.967], [8.319, 9.144, 16.406], [7.373, 5.957, 14.535], [10.266, 3.746, 14.877], [0.437, 2.001, 17.326], [10.338, 9.548, 17.106], [2.256, 0.503, 16.016], [4.242, 7.734, 14.233], [9.334, 7.344, 15.145], [6.816, 6.056, 16.897], [1.957, 5.432, 18.822], [2.039, 4.765, 12.353], [6.727, 1.011, 13.907], [5.238, 4.484, 16.568], [5.305, 1.142, 15.51], [0.584, 5.743, 13.942], [10.38, 6.738, 18.184]]}, "structure_after_r2SCAN": {"cell_angstrom": [10.5, 10.5, 30.0], "elements": "O Si O O Si O O O Si O O O Si Si O O Si O O Si Si Si O O O O O O O Si Si O O Si O Si Si O Si O O O O O O O Si O O Si O Si O Si O Si O O O Si O O O Si O O Si Si O O O O O O Hf O O Hf O Hf O Hf O O Hf O O O O O O Hf O O Hf Hf O O Hf O Hf O O O O O O Hf Hf Hf O Hf O Hf Hf O Hf O O O O Hf O O O Hf Hf O O Hf O O O Hf O O Hf O O O Hf O O O Pb Pb Pb O O O Pb O O O Pb O Pb Pb O Pb", "tags": "1110100111100111100000000110110111001101000010001111101001101001000010112221222212112121221121211111221121111122211211221122122112221211122212211111111111111111", "positions_angstrom": [[0.127, 8.081, 12.714], [9.748, 9.342, 12.21], [5.98, 6.161, 9.353], [5.727, 4.44, 7.533], [3.024, 8.159, 11.149], [9.86, 3.636, 6.133], [4.069, 10.345, 7.872], [7.533, 7.881, 10.702], [0.536, 1.599, 12.144], [6.822, 3.748, 9.827], [6.302, 7.408, 13.162], [3.89, 1.062, 5.529], [5.192, 7.603, 6.317], [6.236, 0.791, 12.318], [0.944, 5.325, 10.55], [3.236, 5.765, 9.37], [1.654, 6.278, 9.506], [2.062, 2.992, 5.882], [9.553, 6.292, 6.291], [6.739, 4.906, 8.69], [4.602, 10.347, 6.326], [10.162, 10.208, 6.759], [0.714, 2.523, 8.069], [4.682, 3.587, 5.445], [3.867, 2.398, 7.788], [8.296, 9.098, 12.906], [2.141, 1.528, 12.445], [0.279, 1.008, 5.962], [8.699, 2.025, 9.212], [8.496, 8.633, 9.599], [3.622, 2.554, 6.168], [1.803, 7.813, 10.134], [4.674, 1.309, 12.257], [6.995, 8.459, 12.131], [6.201, 0.14, 6.494], [4.479, 6.776, 9.161], [0.196, 7.176, 14.074], [0.472, 1.548, 10.527], [4.22, 1.172, 8.814], [3.249, 1.127, 10.067], [7.399, 4.626, 5.557], [4.439, 8.884, 5.619], [8.222, 4.952, 8.004], [5.248, 6.187, 5.522], [5.816, 1.406, 9.224], [1.017, 6.368, 7.998], [5.783, 4.693, 5.94], [9.318, 7.638, 8.627], [1.249, 7.936, 15.076], [1.751, 1.93, 16.203], [3.019, 9.66, 11.779], [3.287, 0.751, 11.636], [10.365, 0.236, 12.729], [8.778, 4.847, 6.457], [6.042, 9.736, 11.858], [7.301, 9.563, 6.997], [8.658, 9.953, 6.218], [-0.044, 2.944, 12.742], [3.053, 7.133, 12.408], [10.303, 7.266, 7.382], [7.233, 1.607, 11.352], [10.142, 0.188, 8.313], [4.367, 7.405, 7.688], [7.178, 2.158, 9.819], [7.586, 9.566, 8.599], [0.325, 8.695, 6.729], [10.347, 1.604, 9.08], [0.586, 2.57, 6.454], [2.939, 2.176, 17.3], [6.732, 8.081, 6.594], [9.527, 9.416, 10.604], [4.386, 7.958, 10.276], [8.429, 9.083, 22.063], [4.93, 6.36, 22.262], [1.43, 7.834, 23.648], [8.031, 7.691, 17.96], [3.172, 1.439, 24.072], [10.176, -0.002, 22.542], [4.923, 3.831, 22.066], [10.176, 5.247, 22.549], [-0.018, 2.588, 19.616], [4.932, 7.834, 23.653], [3.213, 5.157, 20.419], [1.538, 0.009, 18.459], [6.678, -0.004, 22.549], [3.796, 5.873, 15.03], [6.676, 1.436, 24.077], [4.821, 10.173, 18.449], [10.18, 9.13, 24.015], [1.428, 6.36, 22.26], [8.392, 5.04, 18.383], [8.618, 3.826, 19.896], [1.426, 1.11, 22.256], [10.216, -0.21, 20.358], [8.424, 2.583, 23.653], [1.425, 8.972, 19.906], [3.178, -0.241, 20.47], [4.912, 7.472, 18.328], [3.18, 6.443, 18.699], [6.622, -0.314, 20.39], [1.424, 2.582, 23.65], [6.683, 9.13, 24.026], [2.997, 2.635, 20.089], [5.266, 2.174, 19.038], [3.179, 6.69, 24.072], [3.128, 7.748, 20.232], [8.163, 2.141, 18.893], [4.781, 3.83, 19.969], [10.008, 0.94, 18.521], [6.668, 0.789, 18.57], [10.176, 1.435, 24.073], [3.178, 5.247, 22.547], [8.429, 6.361, 22.261], [3.393, 1.072, 18.896], [1.401, 3.943, 19.939], [8.426, 1.113, 22.26], [1.378, 9.297, 16.495], [8.372, 10.146, 18.498], [3.182, 9.132, 24.024], [10.181, 6.688, 24.076], [1.776, 3.098, 15.108], [8.422, 8.704, 19.887], [4.935, 9.081, 22.067], [4.928, 1.109, 22.263], [6.65, 4.7, 20.277], [8.431, 7.834, 23.65], [6.677, 5.246, 22.55], [10.202, 4.999, 20.471], [1.943, 7.959, 17.986], [3.177, -0.004, 22.546], [6.667, 3.878, 24.027], [1.434, 9.081, 22.063], [-0.259, 7.796, 19.69], [4.924, 2.584, 23.652], [4.715, 4.953, 18.27], [6.71, 7.583, 20.123], [4.978, 8.774, 19.954], [8.418, 3.833, 22.069], [6.681, 6.686, 24.078], [1.424, 3.831, 22.066], [6.662, 6.245, 18.323], [10.169, 3.878, 24.023], [3.173, 3.881, 24.024], [6.684, 0.64, 16.632], [8.04, 9.111, 16.015], [7.515, 5.79, 14.272], [10.24, 3.761, 14.734], [0.273, 1.91, 16.926], [10.069, 9.722, 16.773], [2.096, 0.422, 15.631], [4.085, 7.806, 14.247], [9.257, 7.092, 14.875], [6.527, 5.873, 16.323], [1.648, 5.117, 18.341], [2.188, 4.805, 12.292], [6.71, 0.955, 13.832], [4.753, 4.309, 15.956], [5.064, 0.967, 15.212], [0.634, 5.66, 13.739], [10.126, 6.449, 17.672]]}, "run_times": ["melt and quench of 2 cells with the learned potential PET-MAD, 64 runs (160 atoms): 1,930 to 5,071 s each on 4 vCPUs (AMD EPYC, Intel Xeon).", "r²SCAN relaxation, 128 runs (160 atoms): 90 to 915 s each on 16 vCPUs (AMD EPYC, Intel Xeon).", "HSE06 single point, 4 runs (160 atoms): 415 to 471 s each on 16 vCPUs (AMD EPYC)."]}